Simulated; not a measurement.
{"property": "core-level binding energies and their shifts (XPS)", "surface": "bare CoSi₂(111), ending in a Si–Co–Si trilayer", "species": "SiH3(NEt2) ((diethylamino)silane), adsorbed whole. Its N is bonded to 1 Si of the surface.", "structure_from": "r²SCAN+rVV10 in our DFT code relaxed it, after a search with a learned potential. It's the lowest structure found in which the adsorbate stays whole, but the search also met a lower product of a reaction. In that functional it lies at -1.08 eV from the clean slab and the free adsorbate.", "series": ["Core levels after adsorption of the monoaminosilanes on bare CoSi₂(111), ending in a Si–Co–Si trilayer, changing the amino group", "Core levels after adsorption of SiH3(NEt2) on bare silicides and aluminides, changing the compound"], "slab": "The slab was cut from the bulk crystal, with 3 Si–Co–Si trilayers. The lowest is held at the bulk's places. Here its cell has 55 Si, 27 Co, 13 H, 4 C and N in all, on 1.10 nm², which makes 0.91 of the added species per nm².", "definition": "A binding energy is the energy that takes one electron out of that atom's core shell, with the other electrons relaxed and the nuclei held, as in the main line of an X-ray photoelectron spectrum (XPS). It counts from the Fermi level. For a shift from a gas, the clean face's work function is added. A shift is this line less the other, so that a positive one is a higher binding energy. Its initial-state part is the change in the depth of the shell's Kohn–Sham level without a hole, and its final-state part is the rest, which is negative where the hole is better screened. Satellites, multiplets and vibrations are left out.", "method": "Plane-wave PAW DFT in VASP 6.6.1, in r²SCAN, RPBE and PBEsol, all on that one structure, with a cutoff of 450 eV, real-space projectors, Gaussian smearing of 0.15 eV, a shifted 3×3 mesh, and the Coulomb kernel cut off across the vacuum. The PAW files are Si_GW, Co, H, C and N_GW. Each energy is the difference of two self-consistent total energies, with and without the hole (ΔSCF). The hole is spherical and has no spin, and the rest of the core is frozen. The runs have no spin. The electron goes to the Fermi level. Our own classical correction, for a charge and its mirror image with the calculated dipole, takes out the repulsion of the hole's periodic images. Charges are Bader's, from critic2, and count the hole's own. They're only a rough guide to a shift, since a hole makes its atom's basin swell, and the border between two atoms of one element moves easily. So a species' gain of Bader electrons overstates what the hole draws from the slab, most of all where its atom is bonded to the surface. A bond here is a distance within about 0.4 Å of the sum of two covalent radii.", "scale": "The calculation gives only differences, so each functional is made to match one measured line of each element, which no shift depends on: Si 2p3/2 at 107.1 eV in SiH4 gas (our estimate from the 107.3 eV that Ozaki et al., 2016 give for Si 2p, which we take for the doublet's centre); N 1s at 405.52 eV in NH3 gas (as given by Jana and Herbert, 2023); C 1s at 290.84 eV in CH4 gas (as given by Wang and Chong, 2025); Co 2p3/2 at 778.06 eV from the Fermi level in CoTe₂ (as given by Shelke et al., 2025).", "known_errors": "Our lab check was on faces of metals, clean and with atoms or small molecules. r²SCAN missed 19 measured shifts of the substrate's own top atoms by 0.07 eV on average, or 20% of their mean size (RPBE by 0.06 eV and PBEsol by 0.06 eV), and by 0.1 at most, and had the right sign in 15 of the 15 of 0.2 eV or more. It missed 34 binding energies by 0.20 eV on average, or 0.05% (RPBE by 0.26 eV and PBEsol by 0.27 eV), and by 0.7 at most. In a change of those from one species or surface to another it missed by 0.29 eV, or 23% of the changes' mean size. That met our own marks. It had no case like this one, with such a species on this sort of substrate, so these values' errors may be larger. The scale of Co is set in a metallic crystal, and carries over to other materials less well. On such scales r²SCAN's binding energies of gases were off from measurements by -0.1 to +0.1 eV for Sn, -1.2 to -0.3 eV for Ti, -1.1 to -0.3 eV for Cr, +0.3 to +0.4 eV for Fe and +0.2 to +0.9 eV for Co (at most 0.3%), and no other element was tested. A distance between such a line and another element's has that error too, and shifts between like compounds should be surer. On the molecules by which we chose the PAW files, r²SCAN's shifts differed on average from those of all-electron PySCF, whose whole core relaxes, by 0.18 eV for Si (7%; 6 molecules; 0.11 eV in the final-state part alone), 0.04 eV for N (1%; 8 molecules; 0.02 eV in the final-state part alone), 0.05 eV for C (1%; 10 molecules; 0.03 eV in the final-state part alone) and 0.04 eV for Co (5%; 2 molecules; 0.17 eV in the final-state part alone). In tests on Al, Cu or Ru, a line moved by 0.02 eV on average and 0.07 at most with the holes twice as far apart, at the same coverage (6 holes, in PBEsol); by 0.01 eV on average and 0.02 at most with a finer k-mesh (6 holes, in PBEsol); by 0.04 eV on average and 0.14 at most with a cutoff of 600 eV and exact projectors (6 holes, in r²SCAN). At the top of a tall species the holes' distance moved one by 0.11 eV. No thicker slab of a metal was tested. No shift of a surface species from a free molecule was checked against measurements, and such a one also has the error of the face's vacuum level. The lines are for this coverage, and include the field of the species in the other cells. In three PBEsol tests outside metals, a quarter of the coverage moved a line by 0.14 to 0.37 eV, or 14 to 27% of the species' change to the vacuum level. A line also depends on its structure: bonds 0.02 Å shorter moved one molecule's Hf 4f by 0.22 eV.", "substrate": {"about": "Its own lines are of a hole in a supercell of 81 atoms of the bulk crystal, at the slab's calculated lattice. The scales' crystals have lattices of their own, so even a pure metal's line can differ a little from the one that sets its scale.", "binding_energy_eV": {"Co 2p3/2": {"r²SCAN": 778.54, "RPBE": 778.61, "PBEsol": 778.59}, "Si 2p3/2": {"r²SCAN": 99.39, "RPBE": 99.5, "PBEsol": 99.58}}, "clean_face's_work_function_eV": {"r²SCAN": 5.29, "RPBE": 5.06, "PBEsol": 5.2}, "work_function_with_the_species_in_r²SCAN_eV": 3.94}, "lines": [{"line": "Si 2p3/2", "atom": "Si1", "which_is": "Si in SiH3(NEt2), bonded to 3 H and N", "atoms_like_it_with_itself": 1, "bond_lengths_ang": {"H": [1.47, 1.47, 1.48], "N": [1.82]}, "height_over_the_clean_face's_outermost_heavy_atom_ang": 2.9, "binding_energy_eV": {"r²SCAN": 101.16, "RPBE": 101.18, "PBEsol": 101.1}, "shifts": [{"from": "the substrate's own line", "eV": {"r²SCAN": 1.77, "RPBE": 1.68, "PBEsol": 1.53}, "initial-state_part_in_r²SCAN_eV": 0.28, "final-state_part_in_r²SCAN_eV": 1.49}, {"from": "free SiH3(NEt2)'s Si bonded to 3 H and N", "eV": {"r²SCAN": -0.1, "RPBE": -0.26, "PBEsol": -0.21}, "initial-state_part_in_r²SCAN_eV": 1.99, "final-state_part_in_r²SCAN_eV": -2.09}], "in_r²SCAN": {"bader_charge_without_and_with_the_hole_e": [2.69, 1.85], "species'_gain_of_bader_electrons_with_the_hole": 0.45, "correction_for_the_hole's_images_already_included_eV": -0.06}}, {"line": "N 1s", "atom": "N2", "which_is": "N in SiH3(NEt2), bonded to 2 C and Si, and to Si of the surface", "atoms_like_it_with_itself": 1, "bond_lengths_ang": {"C": [1.51, 1.52], "Si": [1.82], "surface Si": [2.07]}, "height_over_the_clean_face's_outermost_heavy_atom_ang": 2.2, "binding_energy_eV": {"r²SCAN": 399.5, "RPBE": 399.53, "PBEsol": 399.65}, "shifts": [{"from": "free SiH3(NEt2)'s N bonded to 2 C and Si", "eV": {"r²SCAN": 0.83, "RPBE": 0.67, "PBEsol": 0.72}, "initial-state_part_in_r²SCAN_eV": 3.45, "final-state_part_in_r²SCAN_eV": -2.62}], "in_r²SCAN": {"bader_charge_without_and_with_the_hole_e": [-1.57, -1.36], "species'_gain_of_bader_electrons_with_the_hole": 0.37, "correction_for_the_hole's_images_already_included_eV": -0.05}}, {"line": "C 1s", "atom": "C3", "which_is": "C in SiH3(NEt2), bonded to 2 H, N and C", "atoms_like_it_with_itself": 2, "bond_lengths_ang": {"H": [1.09, 1.09], "N": [1.51], "C": [1.52]}, "height_over_the_clean_face's_outermost_heavy_atom_ang": 2.5, "binding_energy_eV": {"r²SCAN": 285.66, "RPBE": 285.68, "PBEsol": 285.68}, "shifts": [{"from": "free SiH3(NEt2)'s C bonded to 2 H, N and C", "eV": {"r²SCAN": -0.44, "RPBE": -0.58, "PBEsol": -0.54}, "initial-state_part_in_r²SCAN_eV": 1.72, "final-state_part_in_r²SCAN_eV": -2.16}], "in_r²SCAN": {"bader_charge_without_and_with_the_hole_e": [0.25, -0.79], "species'_gain_of_bader_electrons_with_the_hole": 0.35, "range_of_the_like_atoms'_initial-state_shifts_from_this_one_eV": [0.0, 0.06], "correction_for_the_hole's_images_already_included_eV": -0.07}}, {"line": "C 1s", "atom": "C4", "which_is": "C in SiH3(NEt2), bonded to 3 H and C", "atoms_like_it_with_itself": 2, "bond_lengths_ang": {"H": [1.09, 1.09, 1.09], "C": [1.51]}, "height_over_the_clean_face's_outermost_heavy_atom_ang": 3.1, "binding_energy_eV": {"r²SCAN": 284.82, "RPBE": 284.88, "PBEsol": 284.84}, "shifts": [{"from": "free SiH3(NEt2)'s C bonded to 3 H and C", "eV": {"r²SCAN": -0.37, "RPBE": -0.5, "PBEsol": -0.47}, "initial-state_part_in_r²SCAN_eV": 1.46, "final-state_part_in_r²SCAN_eV": -1.83}], "in_r²SCAN": {"bader_charge_without_and_with_the_hole_e": [0.0, -1.14], "species'_gain_of_bader_electrons_with_the_hole": 0.31, "range_of_the_like_atoms'_initial-state_shifts_from_this_one_eV": [0.0, 0.29], "correction_for_the_hole's_images_already_included_eV": -0.11}}, {"line": "Si 2p3/2", "atom": "Si5", "which_is": "surface Si bonded to 3 Co, and to N of the species", "atoms_like_it_with_itself": 1, "bond_lengths_ang": {"Co": [2.29, 2.3, 2.32], "species N": [2.07]}, "height_over_the_clean_face's_outermost_heavy_atom_ang": 0.1, "binding_energy_eV": {"r²SCAN": 99.33, "RPBE": 99.43, "PBEsol": 99.54}, "shifts": [{"from": "the substrate's own line", "eV": {"r²SCAN": -0.06, "RPBE": -0.06, "PBEsol": -0.04}, "initial-state_part_in_r²SCAN_eV": 0.1, "final-state_part_in_r²SCAN_eV": -0.16}], "in_r²SCAN": {"bader_charge_without_and_with_the_hole_e": [0.8, -0.02], "correction_for_the_hole's_images_already_included_eV": 0.0}}], "agreement_of_the_functionals": {"shifts_whose_sign_they_agree_on": 4, "shifts_whose_sign_they_disagree_on": 0, "other_shifts_within_0.1_eV_of_zero_in_one_or_more": 2, "their_mean_span": "0.14 eV, or 24% of the shifts' mean size"}, "clean_face's_top_atoms'_binding_energies_in_r²SCAN_eV": ["Si bonded to 3 Co and 3 Si, 0.0 Å deep: 98.54", "Si bonded to 4 Co and 3 Si, 1.4 Å deep: 99.23", "Si bonded to 4 Co, 2.9 Å deep: 99.33"], "structure": {"about": "In Å, with z along the outward normal. The atoms with lines are numbered, and the rest of the species and the slab's nearest atoms follow.", "cell_ang": [[11.259, 0.0, 0.0], [-5.629, 9.75, 0.0], [0.0, 0.0, 23.0]], "atoms": ["Si1 0.00 0.00 0.00", "N2 1.67 0.25 -0.68", "C3 2.13 1.65 -0.33", "C4 2.15 -2.11 0.20", "Si5 1.60 0.17 -2.75", "H 0.16 -0.27 1.45", "H -0.61 -1.16 -0.66", "H -0.74 1.26 -0.17", "C 2.69 -0.74 -0.17", "C 1.99 2.06 1.12", "H 3.00 -2.77 0.38", "H 1.57 -2.54 -0.61", "H 1.55 -2.09 1.11", "H 3.16 -0.28 0.71", "H 3.46 -0.82 -0.94", "H 1.57 2.34 -0.97", "H 3.18 1.70 -0.64", "H 2.49 1.37 1.81", "H 2.45 3.04 1.23", "H 0.94 2.15 1.43", "Co -0.25 1.24 -3.55", "Co 1.61 -1.98 -3.57", "Co 3.48 1.25 -3.58", "Si -0.27 -0.91 -4.31", "Si 1.61 2.33 -4.31", "Si 3.50 -0.91 -4.31", "Si -0.27 3.42 -2.90", "Si 3.50 3.44 -2.94", "Si 5.37 0.18 -2.90", "Si -0.27 -3.08 -2.93", "Si 3.49 -3.09 -2.93", "Si -2.15 0.17 -2.93", "Co 1.61 4.50 -3.54", "Co -2.15 -2.00 -3.57", "Co 5.37 -2.00 -3.53"]}, "run_times": ["the ground state of a slab in VASP, in PBEsol and then RPBE and then r²SCAN (100 atoms): 2,869 s on 16 vCPUs (AMD EPYC).", "a core hole of a slab in VASP, in PBEsol and then RPBE and then r²SCAN, 5 runs (100 atoms): 1,221 to 2,283 s each on 16 vCPUs (AMD EPYC)."]}